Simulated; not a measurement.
{"subject": "A step of wet etching: the Si–C bond of SiF–CH₂ at a corner of the cage Si₄(CH₂)₆, whose other corners bear H, attacked in water by water, with 3 further water molecules", "context": "The cluster is a free molecule that stands for one site of SiC, with no lattice to hold it. The etchant is met in rinses and every aqueous bath. Clusters and etchants are crossed systematically, so this needn't be a workable etch, and one step's rate isn't a film's etch rate.", "cluster_smiles": "F[Si:1]12C[SiH]3C[SiH](C[SiH](C3)[CH2:2]1)C2", "etchant_smiles": "[OH2:3]", "numbered_atoms": "1 is the centre, 2 leaves it, and 3 or an atom like it attacks. Protons on N, O, S and halogens are free to move, so the names are of the starting forms.", "total_charge": 0, "method": {"search": "A learned potential (OrbMol-v2), with a correction for the solvent that we fitted to DFT, searched at random for the complexes, intermediates and saddles, with protons passing directly or by way of the other molecules. It kept only paths on which the named etchant breaks the named bond, though a water may bind the centre too, and which leave the cluster's other bonds whole. So an attack by another of the molecules, on another bond or on a capping group may be faster. Most of that search ran on a quicker network that we taught to copy the potential, which then refined the lowest. All structures are closed shells, so no path by way of radicals, or of the solid's own electrons and holes, was searched.", "structures_and_vibrations": "B3LYP-D4 in PySCF, in a C-PCM continuum of water with SMD's radii (but at least 2 Å for metals), then converged the lowest candidates, followed each saddle downhill to both its ends by relaxations in short steps, and gave the vibrations, by differences of its forces. Its basis is def2-SVP on H to F, and def2-TZVP on heavier atoms without the main groups' f functions, with diffuse functions on N, chalcogens and halogens. Every structure, vibration and energy here is from DFT or beyond. ", "energies": "Final energies are single points by PySCF, in the def2-TZVPD basis with density fitting, in SMD's continuum of water at 25 °C, with SMD18's radii for Br and I and at least 2 Å for each metal. Elements past Kr have def2's scalar-relativistic core potentials, and there is no other relativity, no spin–orbit coupling and no counterpoise correction. The second continuum is C-PCM, with 1.2 times the van der Waals radii (1.32 Å for H, and at least 2.4 Å for metals) and no surface tensions. The values in a vacuum are on the same structures. There most ions with two or more negative charges don't bind their last electrons, which only the basis holds in. CCSD(T) is a composite estimate of its basis limit in a vacuum, with ωB97M-V's solvation energy added: Hartree–Fock in quadruple zeta, MP2's correlation extrapolated from triple and quadruple zeta (both by PySCF), and Psi4's DLPNO-CCSD(T) less its local MP2 in triple zeta, with its normal cut-offs, but for a tight one on pairs and looser ones on triples. The bases are jun-cc-pV(n+d)Z for H, B to F and Al to Cl, cc-pwCVnZ for the d block, and aug-cc-pwCVnZ less its highest diffuse shell for the heavier p block, with core potentials from Cu on. The d block's outer cores and the heavier p block's d shells are correlated, and other cores are frozen. On 14 small reactions of ours, the local approximation was 0.014 eV (0.6% of their mean size) from canonical CCSD(T) on average, and at most 0.04 eV (3%), and bound every complex a little too weakly.", "charges_and_bond_orders": "Charges, Wiberg's bond orders (both in intrinsic atomic orbitals) and frontier levels are ωB97M-V's in SMD. Atoms are numbered by their lines in that point's own structure, and angles are in degrees.", "free_energies": "A free energy adds to each method's energy the zero-point and thermal terms of a rigid rotor and harmonic oscillator, with Grimme's free-rotor entropy for soft modes, at 1 mol/L. Each state is the lowest arrangement that was found for it, with no symmetry number or entropy of conformers, so values are for one bond. Changes of conformer and of hydrogen bonds, the moves of protons away from an intermediate's centre or within the reactants' and products' complexes, and a metal's uptake of water are all taken to be fast.", "barriers_and_rates": "The barrier is the largest rise in free energy along the path, from the separate reactants, their complex, or any intermediate that is reached before that rise's top. B3LYP-D4, with estimated thermal terms, judges which minima off the path are so reached. But where such a minimum seemed deep enough to raise the barrier, and its way in lay within about 30 kJ/mol of that top, ωB97M-V at 25 °C settles it for all methods. Every method's barrier is along the path that is lowest by ωB97M-V, which needn't be its own lowest. Rates are Eyring's, with no tunnelling or recrossing. The continuum is that of pure water at 25 °C at every temperature, which is a rough stand-in for a hot or concentrated bath, and its own entropy is counted in the energy. Bringing molecules together costs a gas's entropy here, so a barrier from the separate reactants probably grows too fast with temperature, by roughly 15 kJ/mol in 100 K, and these rates give no reliable activation energy."}, "known_errors": "These calculations missed their check against measurements, in every method. On 31 measured rates of molecules in water, ωB97M-V's barriers are 13 kJ/mol (17%) off on average, which is over a hundredfold in rate. It orders 49 of 53 clearly different pairs of molecules' rates rightly, but its differences are about as far off as the measured ones are large. Against 19 etch rates of Si, Ge and their compounds, each taken as one site's barrier, it's 27 kJ/mol (30%) off, and orders only 16 of 21 clear pairs rightly, so it doesn't predict selectivities. Its 22 activation energies are 30 kJ/mol (51%) too low on average. No molecule tested an oxidation, fluoride's attack on Si, or any bond of Si or Ge but Si–O, and nothing tested HfO₂, ZrO₂, a low-k film or any III–V compound but AlN. In our own tests, three new searches in place of the one, with an earlier and less thorough way of following them up, moved 102 barriers by 4 kJ/mol (6%) on average, 13 of them by over 10, and by at most 26. Converging and vibrating the structures again in a triple-zeta basis on every atom moved 21 smaller cases' barriers by 1.2 kJ/mol (1.4%) on average, and by at most 4. The forces leave out the grid's response. Adding it, on a finer grid, moved 34 structures' free energies by 0.3 kJ/mol on average (0.4% of a typical barrier), and by at most 3.", "separate_reactants": {"about": "The zero of every level is the cluster alone at 1 mol/L, and the etchant together with its waters at 13.8 mol/L, which is pure water's 55.3 shared among such clusters, each in the continuum.", "cluster": {"centre": "Si2", "centre's_charge": 1.64, "centre's_neighbours": [{"atoms": "Si2–C10", "group": "CH₂(Si), which leaves", "length_ang": 1.858, "bond_order": 0.82, "charge": -1.11}, {"atoms": "Si2–F1", "group": "F", "length_ang": 1.646, "bond_order": 0.62, "charge": -0.59, "hydrogen_bonds_accepted": 0, "angle_from_the_leaving_atom": 109}, {"atoms": "Si2–C3", "group": "CH₂(Si)", "length_ang": 1.858, "bond_order": 0.82, "charge": -1.11, "angle_from_the_leaving_atom": 110}, {"atoms": "Si2–C11", "group": "CH₂(Si)", "length_ang": 1.858, "bond_order": 0.82, "charge": -1.11, "angle_from_the_leaving_atom": 110}], "highest_filled_eV": -9.759, "lowest_empty_eV": 0.797}, "etchant_with_its_waters": {"molecules": "4 H₂O", "highest_filled_eV": -11.552}}, "mechanism": "associative: the centre takes a new group, and the bond breaks afterwards", "lowest_path_found": [{"point": "the reactants' complex", "molecules": "Si₄C₆H₁₅F + 4 H₂O", "free_energy_at_25_C_kJ_per_mol": {"ωB97M-V": 21.7, "PBE0-D3(BJ)": 20.5, "r²SCAN-D4": 20.8, "LC-ωPBE-D3(BJ)": 21.6, "ωB97M-V in C-PCM": 30.1}, "energy_without_thermal_terms_by_ωB97M-V_kJ_per_mol": -24.9, "centre": "Si2", "centre's_charge": 1.61, "centre's_neighbours": [{"atoms": "Si2–C10", "group": "CH₂(Si), which leaves", "length_ang": 1.854, "bond_order": 0.83, "charge": -1.1}, {"atoms": "Si2–F1", "group": "F", "length_ang": 1.655, "bond_order": 0.6, "charge": -0.57, "hydrogen_bonds_accepted": 1, "angle_from_the_leaving_atom": 108}, {"atoms": "Si2–C3", "group": "CH₂(Si)", "length_ang": 1.855, "bond_order": 0.84, "charge": -1.1, "angle_from_the_leaving_atom": 110}, {"atoms": "Si2–C11", "group": "CH₂(Si)", "length_ang": 1.856, "bond_order": 0.83, "charge": -1.1, "angle_from_the_leaving_atom": 111}]}, {"point": "saddle 1", "what": "Between the two ends of its descents, Si2–O14 forms.", "unstable_mode_per_cm": "59i", "that_mode_mostly_changes": ["Si2–O14"], "free_energy_at_25_C_kJ_per_mol": {"ωB97M-V": 124.5, "PBE0-D3(BJ)": 127.1, "r²SCAN-D4": 121.3, "LC-ωPBE-D3(BJ)": 129.2, "ωB97M-V in C-PCM": 129.1}, "energy_without_thermal_terms_by_ωB97M-V_kJ_per_mol": 74.1, "centre": "Si2", "centre's_charge": 1.57, "centre's_neighbours": [{"atoms": "Si2–C10", "group": "CH₂(Si), which leaves", "length_ang": 1.94, "bond_order": 0.74, "charge": -1.09}, {"atoms": "Si2–F1", "group": "F", "length_ang": 1.787, "bond_order": 0.44, "charge": -0.62, "hydrogen_bonds_accepted": 1, "angle_from_the_leaving_atom": 156}, {"atoms": "Si2–C3", "group": "CH₂(Si)", "length_ang": 1.881, "bond_order": 0.8, "charge": -1.09, "angle_from_the_leaving_atom": 103}, {"atoms": "Si2–C11", "group": "CH₂(Si)", "length_ang": 1.907, "bond_order": 0.79, "charge": -1.08, "angle_from_the_leaving_atom": 97}, {"atoms": "Si2–O14", "group": "OH₂", "length_ang": 1.96, "bond_order": 0.41, "charge": -0.68, "hydrogen_bonds_accepted": 0, "angle_from_the_leaving_atom": 84}]}, {"point": "intermediate 1", "what": "an adduct", "molecules": "Si₄C₆H₁₇OF + 3 H₂O", "free_energy_at_25_C_kJ_per_mol": {"ωB97M-V": 115.1, "PBE0-D3(BJ)": 119.1, "r²SCAN-D4": 111.8, "LC-ωPBE-D3(BJ)": 119.4, "ωB97M-V in C-PCM": 119.5}, "energy_without_thermal_terms_by_ωB97M-V_kJ_per_mol": 68.9, "centre": "Si2", "centre's_charge": 1.58, "centre's_neighbours": [{"atoms": "Si2–C10", "group": "CH₂(Si), which leaves", "length_ang": 1.954, "bond_order": 0.7, "charge": -1.1}, {"atoms": "Si2–F1", "group": "F", "length_ang": 1.86, "bond_order": 0.37, "charge": -0.65, "hydrogen_bonds_accepted": 1, "angle_from_the_leaving_atom": 167}, {"atoms": "Si2–C3", "group": "CH₂(Si)", "length_ang": 1.893, "bond_order": 0.79, "charge": -1.09, "angle_from_the_leaving_atom": 97}, {"atoms": "Si2–C11", "group": "CH₂(Si)", "length_ang": 1.892, "bond_order": 0.79, "charge": -1.09, "angle_from_the_leaving_atom": 98}, {"atoms": "Si2–O14", "group": "OH₂", "length_ang": 1.822, "bond_order": 0.52, "charge": -0.68, "hydrogen_bonds_accepted": 0, "angle_from_the_leaving_atom": 88}]}, {"point": "saddle 2", "what": "Between the two ends of its descents, H34 moves from O14 to O13 and H37 moves from O15 to O14.", "unstable_mode_per_cm": "413i", "that_mode_mostly_changes": ["O14–H34", "O13–H34"], "free_energy_at_25_C_kJ_per_mol": {"ωB97M-V": 146.9, "PBE0-D3(BJ)": 144.0, "r²SCAN-D4": 132.9, "LC-ωPBE-D3(BJ)": 148.8, "ωB97M-V in C-PCM": 156.7}, "energy_without_thermal_terms_by_ωB97M-V_kJ_per_mol": 100.2, "note": "By ωB97M-V, with the thermal terms, it lies under a neighbouring minimum, and so is no barrier from that side.", "centre": "Si2", "centre's_charge": 1.58, "centre's_neighbours": [{"atoms": "Si2–C10", "group": "CH₂(Si), which leaves", "length_ang": 1.992, "bond_order": 0.66, "charge": -1.11}, {"atoms": "Si2–F1", "group": "F", "length_ang": 1.835, "bond_order": 0.39, "charge": -0.71, "hydrogen_bonds_accepted": 0, "angle_from_the_leaving_atom": 171}, {"atoms": "Si2–C3", "group": "CH₂(Si)", "length_ang": 1.904, "bond_order": 0.77, "charge": -1.09, "angle_from_the_leaving_atom": 96}, {"atoms": "Si2–C11", "group": "CH₂(Si)", "length_ang": 1.904, "bond_order": 0.77, "charge": -1.09, "angle_from_the_leaving_atom": 96}, {"atoms": "Si2–O15", "group": "OH", "length_ang": 1.768, "bond_order": 0.6, "charge": -0.8, "hydrogen_bonds_accepted": 2, "angle_from_the_leaving_atom": 90}], "other_changing_bonds": [{"atoms": "O13–H34", "length_ang": 1.164, "bond_order": 0.46}, {"atoms": "O14–H34", "length_ang": 1.261, "bond_order": 0.37}, {"atoms": "O15–H37", "length_ang": 1.583, "bond_order": 0.16}]}, {"point": "intermediate 2", "what": "an adduct", "molecules": "Si₄C₆H₁₆OF⁻ + H₃O⁺ + 2 H₂O", "free_energy_at_25_C_kJ_per_mol": {"ωB97M-V": 151.3, "PBE0-D3(BJ)": 149.3, "r²SCAN-D4": 138.7, "LC-ωPBE-D3(BJ)": 154.0, "ωB97M-V in C-PCM": 161.7}, "energy_without_thermal_terms_by_ωB97M-V_kJ_per_mol": 99.3, "centre": "Si2", "centre's_charge": 1.58, "centre's_neighbours": [{"atoms": "Si2–C10", "group": "CH₂(Si), which leaves", "length_ang": 1.993, "bond_order": 0.65, "charge": -1.11}, {"atoms": "Si2–F1", "group": "F", "length_ang": 1.836, "bond_order": 0.39, "charge": -0.71, "hydrogen_bonds_accepted": 0, "angle_from_the_leaving_atom": 171}, {"atoms": "Si2–C3", "group": "CH₂(Si)", "length_ang": 1.905, "bond_order": 0.77, "charge": -1.09, "angle_from_the_leaving_atom": 96}, {"atoms": "Si2–C11", "group": "CH₂(Si)", "length_ang": 1.905, "bond_order": 0.77, "charge": -1.09, "angle_from_the_leaving_atom": 96}, {"atoms": "Si2–O15", "group": "OH", "length_ang": 1.765, "bond_order": 0.61, "charge": -0.81, "hydrogen_bonds_accepted": 2, "angle_from_the_leaving_atom": 90}]}, {"point": "saddle 3", "what": "Between the two ends of its descents, Si2–C10 breaks and H35 moves from O14 to C10.", "unstable_mode_per_cm": "615i", "that_mode_mostly_changes": ["C10–H35", "O14–H35"], "free_energy_at_25_C_kJ_per_mol": {"ωB97M-V": 190.1, "PBE0-D3(BJ)": 187.4, "r²SCAN-D4": 177.6, "LC-ωPBE-D3(BJ)": 197.0, "ωB97M-V in C-PCM": 201.7}, "energy_without_thermal_terms_by_ωB97M-V_kJ_per_mol": 157.0, "centre": "Si2", "centre's_charge": 1.7, "centre's_neighbours": [{"atoms": "Si2–C10", "group": "CH₂(Si), which leaves", "length_ang": 2.56, "bond_order": 0.24, "charge": -1.18}, {"atoms": "Si2–F1", "group": "F", "length_ang": 1.714, "bond_order": 0.5, "charge": -0.66, "hydrogen_bonds_accepted": 0, "angle_from_the_leaving_atom": 173}, {"atoms": "Si2–C3", "group": "CH₂(Si)", "length_ang": 1.877, "bond_order": 0.79, "charge": -1.1, "angle_from_the_leaving_atom": 88}, {"atoms": "Si2–C11", "group": "CH₂(Si)", "length_ang": 1.877, "bond_order": 0.79, "charge": -1.1, "angle_from_the_leaving_atom": 88}, {"atoms": "Si2–O13", "group": "OH", "length_ang": 1.684, "bond_order": 0.73, "charge": -0.9, "hydrogen_bonds_accepted": 0, "angle_from_the_leaving_atom": 82}], "other_changing_bonds": [{"atoms": "C10–H35", "length_ang": 1.651, "bond_order": 0.22}, {"atoms": "O14–H35", "length_ang": 1.096, "bond_order": 0.58}]}, {"point": "the products' complex", "molecules": "Si₄C₆H₁₇OF + 3 H₂O", "free_energy_at_25_C_kJ_per_mol": {"ωB97M-V": -57.5, "PBE0-D3(BJ)": -51.4, "r²SCAN-D4": -62.6, "LC-ωPBE-D3(BJ)": -50.4, "ωB97M-V in C-PCM": -56.1}, "energy_without_thermal_terms_by_ωB97M-V_kJ_per_mol": -101.8, "centre": "Si2", "centre's_charge": 1.77, "centre's_neighbours": [{"atoms": "Si2–C10", "group": "CH₃(Si), which leaves", "length_ang": 5.621, "bond_order": 0, "charge": -0.87}, {"atoms": "Si2–F1", "group": "F", "length_ang": 1.64, "bond_order": 0.61, "charge": -0.59, "hydrogen_bonds_accepted": 0}, {"atoms": "Si2–C3", "group": "CH₂(Si)", "length_ang": 1.849, "bond_order": 0.8, "charge": -1.13}, {"atoms": "Si2–C11", "group": "CH₂(Si)", "length_ang": 1.845, "bond_order": 0.82, "charge": -1.13}, {"atoms": "Si2–O14", "group": "OH", "length_ang": 1.642, "bond_order": 0.77, "charge": -0.9, "hydrogen_bonds_accepted": 1}], "imaginary_modes_counted_as_real_per_cm": ["12i"]}], "barrier": {"at_25_C_kJ_per_mol": {"ωB97M-V": 190.1, "PBE0-D3(BJ)": 187.4, "r²SCAN-D4": 177.6, "LC-ωPBE-D3(BJ)": 197.0, "ωB97M-V in C-PCM": 201.7}, "range_over_the_methods_kJ_per_mol": 24.1, "that_range_as_percent_of_ωB97M-V's_barrier": 13, "by_ωB97M-V_it_runs": "from the separate reactants to saddle 3", "its_parts_by_ωB97M-V_kJ_per_mol": {"energy_in_a_vacuum": 230.6, "the_continuum": -73.6, "zero_point_energy": -6.7, "thermal_enthalpy": 2.9, "minus_T_times_entropy": 37.0}, "the_same_rise_by_the_structures'_B3LYP-D4_kJ_per_mol": 207.4}, "rates": [{"celsius": 25, "barrier_by_ωB97M-V_kJ_per_mol": 190.1, "log10_of_the_rate_per_second_in_pure_water": {"ωB97M-V": -20.5, "PBE0-D3(BJ)": -20.0, "r²SCAN-D4": -18.3, "LC-ωPBE-D3(BJ)": -21.7, "ωB97M-V in C-PCM": -22.6}}, {"celsius": 80, "barrier_by_ωB97M-V_kJ_per_mol": 198.1, "log10_of_the_rate_per_second_in_pure_water": {"ωB97M-V": -16.4, "PBE0-D3(BJ)": -16.0, "r²SCAN-D4": -14.6, "LC-ωPBE-D3(BJ)": -17.5, "ωB97M-V in C-PCM": -18.2}}, {"celsius": 160, "barrier_by_ωB97M-V_kJ_per_mol": 209.8, "log10_of_the_rate_per_second_in_pure_water": {"ωB97M-V": -12.4, "PBE0-D3(BJ)": -12.0, "r²SCAN-D4": -10.8, "LC-ωPBE-D3(BJ)": -13.2, "ωB97M-V in C-PCM": -13.8}}], "another_path": {"mechanism": "associative: the centre takes a new group, and the bond breaks afterwards", "points": ["the reactants' complex", "saddle 1", "intermediate 1", {"point": "saddle 4", "what": "Between the two ends of its descents, Si2–C10 breaks and H38 moves from O15 to C10.", "unstable_mode_per_cm": "974i", "that_mode_mostly_changes": ["C10–H38", "O15–H38"], "free_energy_at_25_C_kJ_per_mol": {"ωB97M-V": 198.7, "PBE0-D3(BJ)": 192.8, "r²SCAN-D4": 183.5, "LC-ωPBE-D3(BJ)": 203.4, "ωB97M-V in C-PCM": 201.4}, "energy_without_thermal_terms_by_ωB97M-V_kJ_per_mol": 167.4, "centre": "Si2", "centre's_charge": 1.68, "centre's_neighbours": [{"atoms": "Si2–C10", "group": "CH₂(Si), which leaves", "length_ang": 2.484, "bond_order": 0.29, "charge": -1.17}, {"atoms": "Si2–F1", "group": "F", "length_ang": 1.696, "bond_order": 0.53, "charge": -0.64, "hydrogen_bonds_accepted": 0, "angle_from_the_leaving_atom": 163}, {"atoms": "Si2–C3", "group": "CH₂(Si)", "length_ang": 1.859, "bond_order": 0.83, "charge": -1.1, "angle_from_the_leaving_atom": 90}, {"atoms": "Si2–C11", "group": "CH₂(Si)", "length_ang": 1.861, "bond_order": 0.83, "charge": -1.1, "angle_from_the_leaving_atom": 90}, {"atoms": "Si2–O15", "group": "OH₂", "length_ang": 1.761, "bond_order": 0.55, "charge": -0.74, "hydrogen_bonds_accepted": 1, "angle_from_the_leaving_atom": 72}], "other_changing_bonds": [{"atoms": "C10–H38", "length_ang": 1.547, "bond_order": 0.24}, {"atoms": "O15–H38", "length_ang": 1.101, "bond_order": 0.53}], "other_imaginary_modes_counted_as_real_per_cm": ["5i"]}, "the products' complex"], "barrier_at_25_C_kJ_per_mol": {"ωB97M-V": 198.7, "PBE0-D3(BJ)": 192.8, "r²SCAN-D4": 183.5, "LC-ωPBE-D3(BJ)": 203.4, "ωB97M-V in C-PCM": 201.4}}, "net_reaction": {"about": "That bond's reaction with the neutral reagent, between separate molecules in the continuum with no explicit water, each at 1 mol/L but for water, which is pure. Against eight measured equilibria, ωB97M-V's net reactions are 28 kJ/mol (109%) too favourable for the four in which HF replaces a borate's OH, and 6 (47%) off on average for the rest.", "smiles": "F[Si]12C[SiH]3C[SiH](C[SiH](C3)C1)C2 + O >> C[SiH]1C[SiH]2C[SiH](C1)C[Si](O)(F)C2", "free_energy_at_25_C_kJ_per_mol": {"ωB97M-V": -57.8, "PBE0-D3(BJ)": -53.9, "r²SCAN-D4": -65.1, "LC-ωPBE-D3(BJ)": -49.6, "CCSD(T)": -57.5, "ωB97M-V in C-PCM": -60.0}, "energy_without_thermal_terms_by_ωB97M-V_kJ_per_mol": -84.1}, "starts_in_the_search": 9070, "series": ["SiR with three bridges to the cage Si₄(CH₂)₆, in which what changes is the group R on the centre", "SiF–CH₂ at a corner of the cage Si₄(CH₂)₆, whose other corners bear H with each etchant"], "structures_ang": {"the separate cluster": ["F -3.468 0.447 -0.108", "Si -1.836 0.236 -0.058", "C -1.238 0.549 1.673", "Si 0.632 0.317 1.767", "C 1.438 1.512 0.562", "Si 0.841 1.219 -1.195", "C 1.242 -0.551 -1.679", "Si 0.433 -1.781 -0.512", "C 1.037 -1.439 1.234", "C -1.433 -1.506 -0.560", "C -1.033 1.433 -1.230", "H -1.727 -0.148 2.376", "H -1.493 1.578 1.983", "H 1.106 0.569 3.158", "H 1.208 2.550 0.862", "H 2.535 1.391 0.603", "H 1.480 2.182 -2.137", "H 0.897 -0.739 -2.712", "H 2.337 -0.697 -1.665", "H 0.751 -3.181 -0.916", "H 0.570 -2.155 1.934", "H 2.130 -1.595 1.282", "H -1.803 -1.703 -1.581", "H -1.923 -2.222 0.123", "H -1.286 2.470 -0.946", "H -1.399 1.264 -2.257"], "the reactants' complex": ["F -1.015 1.769 -2.002", "Si 0.011 1.332 -0.779", "C 0.666 2.846 0.072", "Si 1.832 2.334 1.468", "C 3.235 1.323 0.732", "Si 2.590 -0.202 -0.156", "C 1.617 -1.248 1.063", "Si 0.197 -0.279 1.821", "C 0.888 1.246 2.673", "C -0.936 0.291 0.428", "C 1.418 0.373 -1.517", "O -2.688 -3.025 0.242", "O -0.887 -2.699 -1.823", "O -2.433 -0.665 -2.907", "O -4.201 -0.991 -0.821", "H 1.215 3.484 -0.643", "H -0.164 3.440 0.493", "H 2.359 3.550 2.152", "H 3.925 1.017 1.538", "H 3.810 1.946 0.024", "H 3.713 -0.985 -0.747", "H 2.291 -1.603 1.863", "H 1.218 -2.141 0.548", "H -0.566 -1.128 2.782", "H 1.562 0.940 3.493", "H 0.060 1.822 3.124", "H -1.356 -0.592 -0.079", "H -1.775 0.871 0.851", "H 1.974 1.012 -2.226", "H 1.040 -0.499 -2.077", "H -3.288 -2.297 -0.057", "H -2.342 -2.730 1.098", "H -1.455 -2.856 -1.028", "H -0.038 -2.400 -1.466", "H -1.990 0.189 -2.770", "H -1.794 -1.344 -2.578", "H -5.058 -1.276 -1.172", "H -3.636 -0.824 -1.618"], "saddle 1": ["F 2.222 -0.067 -0.462", "Si 0.567 -0.704 -0.243", "C -0.310 0.938 -0.511", "Si -1.679 1.257 0.730", "C -0.994 1.070 2.471", "Si -0.368 -0.675 2.787", "C -1.779 -1.879 2.512", "Si -2.338 -1.744 0.726", "C -3.033 -0.017 0.469", "C -0.877 -1.987 -0.419", "C 1.000 -1.086 1.574", "O 2.006 2.649 -3.074", "O 2.450 0.041 -3.690", "O 1.124 -1.398 -1.990", "O 3.094 2.459 -0.569", "H 0.409 1.772 -0.470", "H -0.756 0.943 -1.521", "H -2.220 2.639 0.543", "H -1.781 1.316 3.206", "H -0.169 1.790 2.618", "H 0.147 -0.778 4.188", "H -2.621 -1.660 3.193", "H -1.432 -2.906 2.723", "H -3.391 -2.767 0.434", "H -3.867 0.160 1.171", "H -3.432 0.080 -0.556", "H -1.293 -1.974 -1.444", "H -0.477 -3.006 -0.256", "H 1.213 -2.166 1.672", "H 1.913 -0.549 1.879", "H 2.362 2.685 -2.151", "H 1.050 2.784 -2.978", "H 3.410 -0.084 -3.634", "H 2.299 1.004 -3.492", "H 1.687 -0.829 -2.619", "H 0.435 -1.842 -2.508", "H 2.764 1.541 -0.428", "H 2.666 2.989 0.120"], "intermediate 1": ["F -1.378 1.890 -0.457", "Si -0.081 0.612 -0.078", "C -0.443 0.864 1.762", "Si -0.855 -0.742 2.640", "C -2.120 -1.714 1.642", "Si -1.468 -2.197 -0.055", "C 0.128 -3.158 0.158", "Si 1.381 -2.069 1.040", "C 0.721 -1.751 2.770", "C 1.547 -0.448 0.126", "C -1.089 -0.656 -1.056", "O -2.404 2.638 -2.752", "O 3.434 1.645 -1.693", "O 0.909 1.843 -0.986", "O 0.101 3.725 -2.597", "H -1.259 1.586 1.921", "H 0.461 1.271 2.249", "H -1.408 -0.451 4.000", "H -3.037 -1.109 1.525", "H -2.400 -2.627 2.199", "H -2.491 -3.026 -0.766", "H -0.045 -4.081 0.739", "H 0.511 -3.452 -0.835", "H 2.701 -2.773 1.119", "H 1.464 -1.189 3.364", "H 0.533 -2.709 3.286", "H 1.961 -0.675 -0.875", "H 2.311 0.156 0.652", "H -0.498 -0.979 -1.932", "H -2.031 -0.227 -1.433", "H -2.464 1.897 -3.373", "H -2.111 2.238 -1.895", "H 3.860 0.884 -1.267", "H 3.943 2.415 -1.393", "H 1.880 1.708 -1.209", "H 0.535 2.602 -1.545", "H -0.829 3.454 -2.801", "H 0.030 4.603 -2.191"], "saddle 2": ["F 0.958 -1.839 0.022", "Si 0.030 -0.271 0.234", "C -1.272 -0.918 -0.995", "Si -1.506 0.205 -2.474", "C 0.164 0.725 -3.169", "Si 1.173 1.716 -1.927", "C 0.164 3.199 -1.376", "Si -1.417 2.584 -0.564", "C -2.428 1.737 -1.905", "C -0.995 1.352 0.768", "C 1.549 0.674 -0.418", "O 2.467 -1.370 2.953", "O 1.756 -3.825 3.232", "O -0.481 -3.311 2.469", "O 0.012 -0.825 1.913", "H -1.027 -1.935 -1.342", "H -2.248 -0.971 -0.479", "H -2.284 -0.502 -3.543", "H 0.007 1.333 -4.079", "H 0.732 -0.173 -3.471", "H 2.446 2.166 -2.576", "H -0.078 3.852 -2.233", "H 0.756 3.793 -0.656", "H -2.187 3.752 -0.020", "H -3.415 1.440 -1.508", "H -2.599 2.431 -2.747", "H -0.423 1.886 1.552", "H -1.944 1.029 1.240", "H 1.896 1.368 0.369", "H 2.382 -0.011 -0.644", "H 3.146 -1.225 2.275", "H 2.164 -2.886 3.172", "H 1.757 -4.084 4.170", "H 0.661 -3.655 2.878", "H -0.700 -3.797 1.657", "H 1.611 -1.089 2.534", "H -0.353 -2.338 2.200", "H -0.473 -0.217 2.490"], "intermediate 2": ["F 1.119 -1.741 0.046", "Si 0.133 -0.206 0.254", "C -1.170 -0.929 -0.933", "Si -1.478 0.151 -2.430", "C 0.156 0.720 -3.171", "Si 1.151 1.777 -1.972", "C 0.096 3.232 -1.432", "Si -1.442 2.573 -0.572", "C -2.447 1.658 -1.873", "C -0.943 1.389 0.776", "C 1.600 0.784 -0.450", "O 2.452 -1.556 3.010", "O 1.628 -3.900 3.198", "O -0.644 -3.244 2.403", "O 0.155 -0.737 1.937", "H -0.893 -1.943 -1.263", "H -2.131 -1.007 -0.393", "H -2.249 -0.607 -3.467", "H -0.043 1.300 -4.091", "H 0.752 -0.162 -3.465", "H 2.391 2.261 -2.660", "H -0.189 3.855 -2.298", "H 0.679 3.865 -0.739", "H -2.246 3.723 -0.037", "H -3.412 1.332 -1.447", "H -2.663 2.326 -2.725", "H -0.375 1.962 1.535", "H -1.868 1.040 1.277", "H 1.935 1.509 0.314", "H 2.455 0.129 -0.679", "H 3.174 -1.454 2.370", "H 2.074 -2.935 3.155", "H 1.603 -4.185 4.128", "H 0.633 -3.726 2.873", "H -0.895 -3.667 1.566", "H 1.637 -1.173 2.568", "H -0.419 -2.296 2.173", "H -0.314 -0.117 2.514"], "saddle 3": ["F 0.724 1.980 -3.735", "Si 0.719 1.075 -2.279", "C 0.833 2.559 -1.136", "Si -0.626 2.806 0.017", "C -2.229 2.376 -0.869", "Si -2.285 0.568 -1.382", "C -2.052 -0.506 0.132", "Si -0.404 -0.117 0.953", "C -0.429 1.683 1.500", "C 0.965 -0.416 -0.213", "C -0.913 0.207 -2.611", "O 2.236 -1.562 3.720", "O 2.147 0.300 -2.723", "O 2.082 -2.442 1.266", "O 0.255 -4.310 1.212", "H 0.953 3.462 -1.760", "H 1.737 2.472 -0.512", "H -0.669 4.238 0.449", "H -2.342 3.018 -1.761", "H -3.082 2.592 -0.201", "H -3.604 0.278 -2.029", "H -2.079 -1.570 -0.164", "H -2.872 -0.341 0.853", "H -0.353 -0.940 2.218", "H 0.513 1.927 2.022", "H -1.255 1.839 2.217", "H 0.942 -1.268 -0.903", "H 1.958 0.015 -0.043", "H -0.754 -0.884 -2.619", "H -1.253 0.495 -3.620", "H 2.428 -2.240 4.389", "H 2.167 -2.141 2.230", "H 1.401 -3.192 1.246", "H 2.466 -0.336 -2.070", "H 1.622 -1.614 0.712", "H -0.613 -3.882 1.129", "H 0.325 -4.883 0.431", "H 1.342 -1.246 3.934"], "the products' complex": ["F -1.263 3.271 1.892", "Si -0.427 2.093 1.116", "C 0.092 2.748 -0.533", "Si 1.332 1.637 -1.421", "C 2.802 1.415 -0.271", "Si 2.295 0.539 1.312", "C 1.580 -1.154 0.912", "Si 1.284 -1.507 -0.910", "C 0.553 -0.032 -1.815", "C 0.206 -3.023 -1.123", "C 1.001 1.605 2.179", "O -3.182 0.582 -1.042", "O -3.540 -2.062 -0.454", "O -1.455 0.821 0.963", "O -2.117 -1.680 1.869", "H -0.794 2.909 -1.171", "H 0.571 3.732 -0.379", "H 1.762 2.306 -2.683", "H 3.593 0.834 -0.779", "H 3.227 2.405 -0.027", "H 3.470 0.395 2.219", "H 2.249 -1.943 1.296", "H 0.627 -1.264 1.455", "H 2.620 -1.780 -1.525", "H 0.636 -0.235 -2.897", "H -0.527 0.018 -1.592", "H -0.779 -2.852 -0.660", "H 0.048 -3.255 -2.190", "H 0.640 1.090 3.086", "H 1.502 2.534 2.507", "H -1.344 -2.257 1.949", "H -3.388 -0.380 -0.915", "H -3.012 -2.032 0.383", "H -3.031 -2.631 -1.051", "H -2.112 0.808 0.208", "H -4.024 1.043 -0.907", "H -1.755 -0.791 1.640", "H 0.660 -3.905 -0.642"], "saddle 4": ["F 2.172 0.693 -0.623", "Si 0.599 0.205 -0.220", "C 0.906 -0.252 1.555", "Si -0.217 0.614 2.792", "C -0.472 2.402 2.269", "Si -1.347 2.538 0.610", "C -2.966 1.609 0.692", "Si -2.658 -0.201 1.102", "C -1.867 -0.264 2.807", "C -1.573 -0.999 -0.166", "C -0.285 1.760 -0.734", "O 3.810 -1.870 -3.405", "O 2.894 -2.929 -1.029", "O 1.375 -0.784 -3.774", "O 0.685 -1.124 -1.373", "H 1.957 -0.016 1.791", "H 0.774 -1.339 1.685", "H 0.428 0.567 4.139", "H -1.075 2.919 3.037", "H 0.504 2.918 2.219", "H -1.569 3.976 0.272", "H -3.623 2.052 1.461", "H -3.486 1.691 -0.279", "H -3.991 -0.890 1.185", "H -2.543 0.208 3.542", "H -1.720 -1.314 3.115", "H -1.514 -2.067 0.134", "H -2.163 -0.970 -1.108", "H 0.473 2.490 -1.067", "H -0.938 1.547 -1.597", "H 1.459 0.155 -4.001", "H 3.587 -2.311 -2.549", "H 2.081 -2.386 -1.007", "H 3.395 -2.656 -0.244", "H 4.043 -2.591 -4.011", "H 2.305 -1.144 -3.752", "H 0.925 -0.949 -2.378", "H -0.365 -1.289 -1.089"]}, "run_times": ["search by a learned potential (OrbMol-v2) plus a model of solvation (38 atoms): 1,427 s on 32 vCPUs (AMD EPYC).", "convergence of saddles, with the descents to their ends, by B3LYP-D4 in C-PCM water, in PySCF, 5 runs (38 atoms): 1,504 to 3,158 s each on 16 vCPUs (AMD EPYC, Intel Xeon).", "relaxation of the lowest candidates by B3LYP-D4 in C-PCM water, in PySCF, 4 runs (38 atoms): 770 to 945 s each on 16 vCPUs (AMD EPYC, Intel Xeon).", "vibrations by B3LYP-D4 in C-PCM water, in PySCF, 9 runs (29 to 38 atoms): 605 to 2,106 s each on 32 vCPUs (AMD EPYC, Intel Xeon).", "def2-TZVPD single points in PySCF, in four functionals in SMD water, and in ωB97M-V also in C-PCM and a vacuum, 11 runs (29 to 38 atoms): 655 to 1,424 s each on 8 vCPUs (AMD EPYC, Intel Xeon).", "search by a learned potential (OrbMol-v2) plus a model of solvation, 3 runs (12 to 29 atoms): 31 to 287 s each on 16 vCPUs (AMD EPYC).", "relaxation of the lowest candidates by B3LYP-D4 in C-PCM water, in PySCF, 2 runs (26 to 29 atoms): 54 to 300 s each on 8 vCPUs (AMD EPYC).", "vibrations by B3LYP-D4 in C-PCM water, in PySCF (26 atoms): 892 s on 16 vCPUs (Intel Xeon).", "relaxation of the lowest candidates by B3LYP-D4 in C-PCM water, in PySCF, 2 runs (3 to 12 atoms): 17 to 133 s each on 4 vCPUs (AMD EPYC).", "vibrations by B3LYP-D4 in C-PCM water, in PySCF, 2 runs (3 to 12 atoms): 7 to 235 s each on 4 vCPUs (AMD EPYC, Intel Xeon).", "search by a learned potential (OrbMol-v2) plus a model of solvation (3 atoms): 10 s on 4 vCPUs (AMD EPYC).", "def2-TZVPD single points in PySCF, in four functionals in SMD water, and in ωB97M-V also in C-PCM and a vacuum, 3 runs (3 to 26 atoms): 18 to 842 s each on 4 vCPUs (AMD EPYC)."]}